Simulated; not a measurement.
{"formula": "SnAs", "space_group": "C2/m", "property": "relaxed structure and formation energy", "method": {"name": "r²SCAN+rVV10", "program": "dft", "known_error": "On layered crystals in our tests, it missed measured formation enthalpies by 0.08 eV per atom and volumes by 1.9% on average. Its competing phases and elements may have used any of our builds. Put on one zero, their energies agreed within 0.13 meV per atom in nine of ten, but about one magnetic run in fifty ended in another state."}, "notes": ["A learned potential took the relaxation's first steps, and DFT finished it. No distortion of lower symmetry was looked for, except any that an order of spins or orbitals brings, so the crystal may be unstable against one.", "The values with spin–orbit coupling rest on a further run, with no atom moved. All the others leave it out.", "The hull is built from a list of measured and predicted phases of these elements, in the same method. Most of those were relaxed by a learned potential and then loosely by DFT, which in a few left the potential's cell as it was.", "A label such as Sn1 counts that element's sites, in the structure's order."], "caution": "Some of these results are doubtful; see the notes after them.", "values": {"formation_energy_eV_per_atom": -0.083, "energy_above_hull_meV_per_atom": 11, "cohesive_energy_eV_per_atom": 3.35, "band_gap_eV": 0.26, "gap_is_direct": false, "least_direct_gap_eV": 0.28, "density_g_per_cm3": 5.76, "volume_Å3_per_atom": 27.89, "magnetic_order": "none", "formation_energy_with_spin_orbit_eV_per_atom": -0.081, "band_gap_with_spin_orbit_eV": 0.26, "least_direct_gap_with_spin_orbit_eV": 0.26, "dimensions_of_bonding": 2, "is_polar": false, "nearest_neighbours_Å": {"Sn–As": 2.64}, "neighbours": {"Sn1": "3 As (2 at 2.66 and 1 at 2.67 Å) and 1 Sn at 2.85 Å [SnAs₃, with angles of 100 and 116°]", "Sn2": "3 As (1 at 2.64 and 2 at 2.65 Å) and 1 Sn at 2.84 Å [SnAs₃, with angles of 100 and 110°]", "Sn3": "3 As at 2.65 Å and 1 Sn at 2.84 Å [SnAs₃, with angles of 100 and 110°]", "As1": "3 Sn (2 at 2.65 and 1 at 2.67 Å)", "As2": "3 Sn (1 at 2.64 and 2 at 2.66 Å)", "As3": "3 Sn at 2.65 Å"}, "lowest_mixture_of_other_formulas": [{"formula": "Sn4As3", "space_group": "R-3m", "share_of_atoms": 0.778, "formation_energy_eV_per_atom": -0.087, "structure_is_from": "the Materials Project"}, {"formula": "SnAs3", "space_group": "R-3m", "share_of_atoms": 0.222, "formation_energy_eV_per_atom": -0.059, "structure_is_by_analogy": true}], "energy_above_that_mixture_meV_per_atom": -2}, "structure": {"cell": {"a": 16.533, "b": 4.065, "c": 10.065, "beta": 98.26}, "sites": [["Sn", "4i", 0.073, 0, 0.0942], ["Sn", "4i", 0.2453, 0, 0.7203], ["Sn", "4i", 0.3755, 0, 0.5652], ["As", "4i", 0.0302, 0, 0.3404], ["As", "4i", 0.3337, 0, 0.9608], ["As", "4i", 0.3583, 0, 0.2996]], "relaxed_in": "r²SCAN+rVV10", "before_relaxation": {"source": "a guess, made by putting other elements into another crystal's structure, and relaxing or resizing it with learned potentials", "space_group": "C2/m", "cell": {"a": 17.291, "b": 4.04, "c": 10.321, "beta": 102.22}, "sites": [["Sn", "4i", 0.0726, 0, 0.0952], ["Sn", "4i", 0.2478, 0, 0.7196], ["Sn", "4i", 0.3709, 0, 0.5717], ["As", "4i", 0.0356, 0, 0.3343], ["As", "4i", 0.3397, 0, 0.959], ["As", "4i", 0.3533, 0, 0.311]]}}, "notes_on_the_results": {"notes": ["With a gap as narrow as this crystal's, r²SCAN+rVV10 can put the wrong valley lowest, as it does in Ge.", "Through its 3 As, each Sn shares corners with 6 Sn (Sn–As–Sn 93 to 100°).", "The strongest bonds, judged by their lengths, form layers, and the shortest contact between those is As–As at 3.38 Å.", "The formation energy is relative to grey Sn and grey As.", "The crystal lies 11 meV per atom above another structure of this formula, one built by analogy with a form of SnP, in space group I4mm. That structure has a formation energy of −0.094 eV per atom and 24.6 Å³ per atom, and is listed with 2 atoms in its primitive cell. On its own mesh of k-points, that structure's gap is zero in r²SCAN+rVV10.", "Another structure of this formula, one from the Materials Project in space group Fm-3m, lies 6 meV per atom below the crystal.", "No moments survive from a start with parallel spins.", "The band gap is indirect, from a point near k = (0.99, 0.05, −0.39) to the zone-boundary point k = (1, 0, −0.5). At their nearest, the two edges' k-points lie 0.11 Å⁻¹ apart. The least direct gap lies at the zone-boundary point k = (1, 0, −0.5). Here k is in the reciprocal axes of the conventional cell.", "Spin–orbit coupling changes the gap by at most a third, and on average narrows the direct gaps by under a third of the least one, so the bands are taken not to be inverted by it.", "In r²SCAN+rVV10, a gap as narrow as this crystal's is often half the real one, or less."]}, "run_times": {"relaxation_and_ground_state": ["The learned potential PET-MAD, first guess at the structure, which DFT may not use (12 atoms): 12 s on 4 vCPUs (Intel Xeon).", "r²SCAN+rVV10 single point, 2 runs (12 atoms): 12 s (40 k-points) and 19 s (36 k-points, spin-polarised) on 4 vCPUs (Intel Xeon).", "r²SCAN+rVV10 relaxation, 2 runs (12 atoms): 13 s (120 k-points, 2 steps) and 20 s (60 k-points, 9 steps) on 16 vCPUs (Intel Xeon).", "r²SCAN+rVV10 single point with band energies, 4 runs (12 atoms, 81 k-points): from 13 s (bands at 17 k-points) to 19 s (bands at 131 k-points) on 16 vCPUs (Intel Xeon), summing to 59 s.", "r²SCAN+rVV10+SOC single point with band energies, 2 runs (12 atoms, 40 k-points): 15 s (bands at 11 k-points) and 23 s (with a search for the band edges over many further k-points) on 16 vCPUs (Intel Xeon).", "Together these used 38 vCPU-minutes."]}}